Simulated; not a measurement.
{"formula": "PbBrF", "space_group": "P4/nmm", "property": "relaxed structure and ground state", "method": {"name": "r²SCANh", "program": "dft", "in_general": "The crystal is relaxed with density functional theory in a plane-wave PAW code, using r²SCANh, a hybrid of r²SCAN with a tenth of exact exchange, with spin. DFT starts from a learned potential's guess (PET-MAD or PET-OMat) where that lies near the starting structure, and from the starting structure too where the guess goes far. A few collinear magnetic orders are tried wherever a moment survives, and the relaxation keeps the starting symmetry unless such an order lowers it. All this is at 0 K, for perfectly ordered crystals, without zero-point energy, spin–orbit coupling, a Hubbard U or long-range dispersion forces. Here r²SCAN relaxes each crystal first and searches its magnetic orders. r²SCANh then relaxes it again on a coarser k-mesh, and its energy is corrected to the usual mesh by the change that r²SCAN shows between the two. That leaves an error of about 2 meV per atom in an insulator, and up to 20 in a metal. Where both functionals give a crystal no moments and a gap of over 0.15 eV, and r²SCAN shows that the coarser mesh displaces its structure, that is corrected in the same way.", "caveats": ["Spin–orbit coupling, which is left out, may narrow this gap. In our tests on 186 insulators with lead, pooled over methods from PBE and r²SCAN to hybrids and G₀W₀, it took 0.3 eV off the gap in the median, and up to 1.4."]}, "structure": {"origin_choice": 2, "cell": {"a": 4.173, "c": 7.733}, "sites": [["Pb", "2c", 0.25, 0.25, 0.1885], ["Br", "2c", 0.25, 0.25, 0.6541], ["F", "2a", 0.75, 0.25, 0]], "relaxed_in": "r²SCANh", "starting_structure": "a measured one from the Crystallography Open Database", "before_relaxation": {"space_group": "P4/nmm", "origin_choice": 2, "cell": {"a": 4.18, "c": 7.59}, "sites": [["Pb", "2c", 0.25, 0.25, 0.195], ["Br", "2c", 0.25, 0.25, 0.65], ["F", "2a", 0.75, 0.25, 0]]}}, "values": {"volume_Å3_per_atom": 22.44, "density_g_per_cm3": 7.55, "formation_energy_eV_per_atom": -1.872, "band_gap_eV": 3.56, "least_direct_gap_eV": 3.56, "magnetic_order": "none"}, "measured": ["Measured at an unlisted temperature: a = 4.180 Å and c = 7.590 Å (Bannister, Mineralogical Magazine and Journal of the Mineralogical Society, 1935; COD 9011785). Cells that old were often given in kX units, and so may be 0.2% too short. The relaxed volume is 1.5% larger. In the measured cell, the relaxed fractional coordinates put every atom within 0.05 Å of its measured place."], "notes_on_the_results": {"notes": ["Relaxed PbBrF: space group P4/nmm, 6 atoms in the primitive cell, 22.44 Å³ per atom, 7.55 g/cm³", "Neighbours: Pb has 4 F at 2.55 Å and 5 Br (4 at 3.19 and 1 at 3.60 Å) [1 more Br at 4.13 Å]. Br has 5 Pb (4 at 3.19 and 1 at 3.60 Å). F has 4 Pb at 2.55 Å.", "The strongest bonds, judged by their lengths, form a three-dimensional network, which would be layers without the Pb–Br bonds of 3.60 Å or more.", "Formation energy: −1.872 eV per atom, from fcc Pb (space group Fm-3m), solid Br₂ (space group Cmce) and F₂ molecules.", "Magnetism: no moments.", "r²SCAN had relaxed the crystal to 22.53 Å³ per atom.", "Band gap (r²SCANh): 3.56 eV, direct, at Z. Spin–orbit coupling, which is left out, may narrow this gap. In our tests on 186 insulators with lead, pooled over methods from PBE and r²SCAN to hybrids and G₀W₀, it took 0.3 eV off the gap in the median, and up to 1.4. On this structure r²SCAN's gap is 2.96 eV, and direct."]}, "run_times": {"this_calculation": ["r²SCAN single point, 3 runs (6 atoms): from 3 s (32 k-points) to 8 s (64 k-points, spin-polarised) on 4 vCPUs (AMD EPYC), summing to 15 s.", "r²SCAN relaxation, 2 runs (6 atoms): 7 s (294 k-points, 3 steps) and 8 s (64 k-points, 6 steps) on 4 vCPUs (AMD EPYC).", "r²SCANh relaxation (6 atoms, 32 k-points, 4 steps): 17 s on 16 vCPUs (AMD EPYC).", "r²SCAN single point with band energies, 2 runs (6 atoms, 64 k-points): 3 s (bands at 22 k-points) and 7 s (bands at 64 k-points) on 4 vCPUs (AMD EPYC).", "r²SCANh single point with band energies (6 atoms, 64 k-points, bands at 3 k-points): 17 s on 16 vCPUs (AMD EPYC).", "Together these used 12 vCPU-minutes."]}}